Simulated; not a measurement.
{"formula": "Sr3ZnIn2", "space_group": "Cmmm", "property": "optical response and colour of a metal", "method": {"name": "r²SCAN", "program": "dft", "known_error": "In our tests on 21 metals, its reflectance near 633 nm missed the measured one by 4 percentage points in the median, but by 19 to 28 in copper, TiN and AuAl₂, and in an earlier test by 38 in VN."}, "notes": ["The spectrum is that of independent particles, without local fields or spin–orbit coupling. The free electrons' damping isn't calculated, but taken as 0.1 eV. The transitions between bands are smeared by 0.1 eV, and their lifetimes, which would smooth peaks and dips, are left out.", "A reflectance is a flat surface's at normal incidence, and the colour is that of its mirror reflection in daylight. They and ε are means over polarisations. The film is free-standing and has that mean ε, and the sunlight is AM1.5G. The sphere is far smaller than the wavelength, and a value for a range is a mean over photon energy.", "The lowest plasmon is taken as the first energy at which ε₁ rises through zero with an ε₂ under 2, or under 5 if that zero is sharp. The strongest peak of energy loss can lie far higher. Over 8 eV ε₁ often grazes zero, so the plasmon can be many eV wide, and another zero could have counted. Its energy hasn't been tested against measurement."], "values": {"unscreened_plasma_energy_of_free_electrons_eV": 4.86, "least_unscreened_plasma_energy_over_polarisations_eV": 4.68, "polarisation_of_plasmon_and_onset": "none, as they are those of the mean ε", "lowest_plasmon_eV": 10.1, "interband_onset_eV": null, "reflectance_percent": {"450 nm": 59, "550 nm": 61, "633 nm": 61, "650 nm": 62}, "permittivity_at_633_nm": {"ε1": -7.6, "ε2": 12}, "interband_ε2": {"0.5 eV": 53, "0.75 eV": 21, "1 eV": 15, "1.25 eV": 17, "1.5 eV": 15, "2 eV": 11, "3 eV": 5.2, "5 eV": 4.2}, "plasmonic_quality_−ε1/ε2_at_633_nm": 0.64, "colour_CIELAB": {"L*": 82, "a*": 0, "b*": 1, "C*": 1}, "sunlight_absorbed_by_an_opaque_piece_percent": 34, "daylight_through_a_10_nm_film_percent": 36, "width_of_hyperbolic_range_eV": 0.0, "absorption_of_a_small_sphere_in_water_um2_per_um3": {"400 to 700 nm": 31, "700 to 1350 nm": 7.1}, "mean_interband_ε2_from_800_to_2500_nm": 21}, "structure": {"cell": {"a": 5.682, "b": 17.04, "c": 3.986}, "sites": [["Sr", "2a", 0, 0, 0], ["Sr", "4i", 0, 0.3399, 0], ["Zn", "2c", 0.5, 0, 0.5], ["In", "4j", 0, 0.1721, 0.5]], "relaxed_in": "r²SCAN", "starting_structure": "a calculated one from the Alexandria database"}, "ground_state": {"method": "r²SCAN", "program": "dft", "energy_above_hull_meV_per_atom": 38, "magnetic_order": "none"}, "notes_on_the_results": {"notes": ["The free electrons' plasma energy is 4.86 eV (4.7 along a, 4.7 along b and 5.2 along c). With the transitions between bands, the lowest plasmon lies at 10.10 eV, where the mean ε₁ rises through zero and ε₂, with the free electrons' part, is 0.40.", "The mean ε₂ of the transitions between bands is already over 1 at 0.3 eV, the lowest energy that is looked at, so no onset is given. A clear window, in which it stays under 1 just above the plasmon, is looked for only where the plasmon lies under 5 eV.", "At 633 nm, depending on the polarisation, it reflects 64% along a, 59% along b and 61% along c, a contrast of 5 points.", "The absorption of a small sphere of it in water has no strong, clear peak between 0.5 and 5 eV, but rises to 98 μm² per μm³ by 5 eV. The sphere's plasmon needs ε₁ near −3.5 and a small ε₂."]}, "run_times": {"this_property": ["r²SCAN single point with independent-particle optics (6 atoms, 320 k-points, 160-point k-mesh for the optics, 103 bands, k·p interpolation between the k-points): 59 s on 4 vCPUs (AMD EPYC)."]}}